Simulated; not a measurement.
{"series": "On fluorinated α-Al₂O₃(0001), with 10.2 F per nm², MCl₄ hands one Cl to one Al atom, and leaves with one of the surface's halogen atoms", "what_changes": "the central atom M", "about": "These values are gathered from the members' own records, and the series may have further members that aren't given here. A pair of members is compared in the methods that have both. The methods disagree on it if two put it in opposite orders, each by more than any stated margin, and it's otherwise too close to tell if one is within that margin. Signs are counted likewise. A percentage is null where the mean size is within the margin. Agreement between methods doesn't show that they're right.", "quantities": [{"quantity": "the barrier from the lowest earlier minimum on the surface to the saddle, in eV", "methods_and_checks": ["A model of a step in thermal atomic layer etching. Materials and reagents are varied systematically, so this pair needn't be a known or workable etch. A star marks what is bound to the surface. Each gas is the one written molecule, though some would condense or form dimers, as those of Al and Ga do strongly. Plane-wave PAW DFT on slabs in the DFT code, with no zero-point terms. A learned potential proposed the structures, r²SCAN+rVV10 converged them, and any other method is a single point on those. This sort missed our check against the temperatures at which chlorosilanes begin to exchange Cl for F on fluoride powders, which tests only an order. Over 14 cases, the path's highest point over the free reagent in r²SCAN+rVV10 put 16 of 22 like pairs (73%) in the measured order, where the mark was 75% and chance gives 50%. No other reagent or sort of surface was tested. Si(CH₃)₄, which doesn't react, lay above SiCl₄ on 5 of the 5 fluorides that have both values, where the mark was 5 of 6. No single step's measured barrier was found. RPBE has no dispersion term, so can put a state that dispersion binds, as it does a large adsorbed molecule, far too high. The methods' agreement is therefore also counted without it. A search with twice the effort and another seed led DFT to a highest saddle or a product over 0.1 eV lower in 8 of 28 repeated cases (by up to 1.19 eV), and to another sort of outcome in 3. On bare oxides alone, it found a lower one in 4 of 7. "], "members": [{"member": "C", "note": "F* + CCl₄ → Cl* + CFCl₃. C goes to a terminal F of the same Al atom. On its way CCl₃ is held as a cation, with a Bader charge of +0.9. It's on the prepared surface, which can rebuild to a lower form. Its own record lists a doubt.", "r²SCAN+rVV10": 0.37, "HSE06-D3(BJ)": 0.51, "rev-vdW-DF2": 0.42, "RPBE": 0.67, "ωB97M-V": 0.64}, {"member": "Ge", "note": "F* + GeCl₄ → Cl* + GeFCl₃. Ge goes to a terminal F of the same Al atom. In r²SCAN+rVV10 this path's own products lie 0.3 eV above the saddle. It's on the prepared surface, which can rebuild to a lower form. Its own record lists a doubt.", "r²SCAN+rVV10": 0.43, "HSE06-D3(BJ)": 0.45, "rev-vdW-DF2": 0.4, "RPBE": 0.44, "ωB97M-V": 0.48}, {"member": "Si", "note": "F* + SiCl₄ → Cl* + SiFCl₃. Si goes to a terminal F of the same Al atom. It's on the prepared surface, which can rebuild to a lower form. Its own record lists a doubt.", "r²SCAN+rVV10": 0.49, "HSE06-D3(BJ)": 0.49, "rev-vdW-DF2": 0.47, "RPBE": 0.69, "ωB97M-V": 0.51}, {"member": "Sn", "note": "F* + SnCl₄ → Cl* + SnFCl₃. Sn goes to a terminal F of the same Al atom. The Sn–F bond is already made at the path's start, and its forming may have a barrier. It's on the prepared surface, which can rebuild to a lower form. A path with no barrier was found."}, {"member": "Ti", "note": "F* + TiCl₄ → Cl* + TiFCl₃. Ti goes to a terminal F of the same Al atom. The Ti–F bond is already made at the path's start, and its forming may have a barrier. In r²SCAN+rVV10 this path's own products lie 0.8 eV above the saddle. It's on the prepared surface, which can rebuild to a lower form. Its own record lists a doubt.", "r²SCAN+rVV10": 0.07, "HSE06-D3(BJ)": 0.07, "rev-vdW-DF2": 0.07, "RPBE": 0.06, "ωB97M-V": 0.02}], "agreement": {"margin": 0.03, "all methods but RPBE": {"on_each_member's_sign": {"agree": 3, "disagree": 0, "too_close_to_tell": 1}, "on_each_pair's_order": {"agree": 3, "disagree": 2, "too_close_to_tell": 1}}, "all methods": {"on_each_member's_sign": {"agree": 3, "disagree": 0, "too_close_to_tell": 1}, "on_each_pair's_order": {"agree": 3, "disagree": 2, "too_close_to_tell": 1}}, "HSE06-D3(BJ) against r²SCAN+rVV10": {"on_each_member's_sign": {"agree": 4, "disagree": 0}, "on_each_pair's_order": {"agree": 4, "disagree": 1, "too_close_to_tell": 1}, "mean_difference": 0.04, "mean_absolute_difference_as_percent_of_the_mean_size": 11.8, "mean_absolute_difference_in_changes_between_members_as_percent_of_their_mean_size": 33.3}, "rev-vdW-DF2 against r²SCAN+rVV10": {"on_each_member's_sign": {"agree": 4, "disagree": 0}, "on_each_pair's_order": {"agree": 5, "disagree": 0, "too_close_to_tell": 1}, "mean_difference": 0.0, "mean_absolute_difference_as_percent_of_the_mean_size": 7.4, "mean_absolute_difference_in_changes_between_members_as_percent_of_their_mean_size": 19.7}, "ωB97M-V against r²SCAN+rVV10": {"on_each_member's_sign": {"agree": 3, "disagree": 0, "too_close_to_tell": 1}, "on_each_pair's_order": {"agree": 3, "disagree": 2, "too_close_to_tell": 1}, "mean_difference": 0.0725, "mean_absolute_difference_as_percent_of_the_mean_size": 28.7, "mean_absolute_difference_in_changes_between_members_as_percent_of_their_mean_size": 75.0}, "RPBE against r²SCAN+rVV10": {"on_each_member's_sign": {"agree": 4, "disagree": 0}, "on_each_pair's_order": {"agree": 4, "disagree": 1, "too_close_to_tell": 1}, "mean_difference": 0.125, "mean_absolute_difference_as_percent_of_the_mean_size": 38.2, "mean_absolute_difference_in_changes_between_members_as_percent_of_their_mean_size": 84.8}}}, {"quantity": "the largest rise on the whole way from the reactants to the products, any desorption included, in eV", "methods_and_checks": ["A model of a step in thermal atomic layer etching. Materials and reagents are varied systematically, so this pair needn't be a known or workable etch. A star marks what is bound to the surface. Each gas is the one written molecule, though some would condense or form dimers, as those of Al and Ga do strongly. Plane-wave PAW DFT on slabs in the DFT code, with no zero-point terms. A learned potential proposed the structures, r²SCAN+rVV10 converged them, and any other method is a single point on those. This sort missed our check against the temperatures at which chlorosilanes begin to exchange Cl for F on fluoride powders, which tests only an order. Over 14 cases, the path's highest point over the free reagent in r²SCAN+rVV10 put 16 of 22 like pairs (73%) in the measured order, where the mark was 75% and chance gives 50%. No other reagent or sort of surface was tested. Si(CH₃)₄, which doesn't react, lay above SiCl₄ on 5 of the 5 fluorides that have both values, where the mark was 5 of 6. No single step's measured barrier was found. RPBE has no dispersion term, so can put a state that dispersion binds, as it does a large adsorbed molecule, far too high. The methods' agreement is therefore also counted without it. A search with twice the effort and another seed led DFT to a highest saddle or a product over 0.1 eV lower in 8 of 28 repeated cases (by up to 1.19 eV), and to another sort of outcome in 3. On bare oxides alone, it found a lower one in 4 of 7. "], "members": [{"member": "C", "note": "F* + CCl₄ → Cl* + CFCl₃. C goes to a terminal F of the same Al atom. On its way CCl₃ is held as a cation, with a Bader charge of +0.9. It's on the prepared surface, which can rebuild to a lower form. Its own record lists a doubt.", "r²SCAN+rVV10": 0.37, "HSE06-D3(BJ)": 0.51, "rev-vdW-DF2": 0.42, "RPBE": 1.08, "ωB97M-V": 0.64}, {"member": "Ge", "note": "F* + GeCl₄ → Cl* + GeFCl₃. Ge goes to a terminal F of the same Al atom. In r²SCAN+rVV10 this path's own products lie 0.3 eV above the saddle. It's on the prepared surface, which can rebuild to a lower form. In r²SCAN+rVV10 it is the leaving molecule's desorption (with any later settling of the surface), after the exchange, from the most strongly bound state that a separate search found, into which no path was calculated. Along the path alone it's 0.74 eV. Its own record lists a doubt.", "r²SCAN+rVV10": 0.94, "HSE06-D3(BJ)": 0.9, "rev-vdW-DF2": 0.73, "RPBE": 0.99, "ωB97M-V": 0.94}, {"member": "Si", "note": "F* + SiCl₄ → Cl* + SiFCl₃. Si goes to a terminal F of the same Al atom. It's on the prepared surface, which can rebuild to a lower form. Its own record lists a doubt.", "r²SCAN+rVV10": 0.53, "HSE06-D3(BJ)": 0.54, "rev-vdW-DF2": 0.47, "RPBE": 1.15, "ωB97M-V": 0.54}, {"member": "Sn", "note": "F* + SnCl₄ → Cl* + SnFCl₃. Sn goes to a terminal F of the same Al atom. The Sn–F bond is already made at the path's start, and its forming may have a barrier. It's on the prepared surface, which can rebuild to a lower form. A path with no barrier was found. The rise from the adsorbed complex is unknown."}, {"member": "Ti", "note": "F* + TiCl₄ → Cl* + TiFCl₃. Ti goes to a terminal F of the same Al atom. The Ti–F bond is already made at the path's start, and its forming may have a barrier. In r²SCAN+rVV10 this path's own products lie 0.8 eV above the saddle. It's on the prepared surface, which can rebuild to a lower form. In r²SCAN+rVV10 it is the leaving molecule's desorption (with any later settling of the surface), after the exchange, from the most strongly bound state that a separate search found, into which no path was calculated. Along the path alone it's 1.01 eV. Its own record lists a doubt.", "r²SCAN+rVV10": 1.15, "HSE06-D3(BJ)": 1.14, "rev-vdW-DF2": 0.89, "RPBE": 0.33, "ωB97M-V": 1.07}], "agreement": {"margin": 0.03, "all methods but RPBE": {"on_each_member's_sign": {"agree": 4, "disagree": 0}, "on_each_pair's_order": {"agree": 5, "disagree": 1}}, "all methods": {"on_each_member's_sign": {"agree": 4, "disagree": 0}, "on_each_pair's_order": {"agree": 0, "disagree": 6}}, "HSE06-D3(BJ) against r²SCAN+rVV10": {"on_each_member's_sign": {"agree": 4, "disagree": 0}, "on_each_pair's_order": {"agree": 5, "disagree": 0, "too_close_to_tell": 1}, "mean_difference": 0.025, "mean_absolute_difference_as_percent_of_the_mean_size": 6.7, "mean_absolute_difference_in_changes_between_members_as_percent_of_their_mean_size": 20.4}, "rev-vdW-DF2 against r²SCAN+rVV10": {"on_each_member's_sign": {"agree": 4, "disagree": 0}, "on_each_pair's_order": {"agree": 6, "disagree": 0}, "mean_difference": -0.12, "mean_absolute_difference_as_percent_of_the_mean_size": 19.4, "mean_absolute_difference_in_changes_between_members_as_percent_of_their_mean_size": 39.3}, "ωB97M-V against r²SCAN+rVV10": {"on_each_member's_sign": {"agree": 4, "disagree": 0}, "on_each_pair's_order": {"agree": 5, "disagree": 1}, "mean_difference": 0.05, "mean_absolute_difference_as_percent_of_the_mean_size": 12.0, "mean_absolute_difference_in_changes_between_members_as_percent_of_their_mean_size": 38.5}, "RPBE against r²SCAN+rVV10": {"on_each_member's_sign": {"agree": 4, "disagree": 0}, "on_each_pair's_order": {"agree": 1, "disagree": 5}, "mean_difference": 0.14, "mean_absolute_difference_as_percent_of_the_mean_size": 73.6, "mean_absolute_difference_in_changes_between_members_as_percent_of_their_mean_size": 187.6}}}, {"quantity": "the saddle's energy from the gas, in eV", "methods_and_checks": ["A model of a step in thermal atomic layer etching. Materials and reagents are varied systematically, so this pair needn't be a known or workable etch. A star marks what is bound to the surface. Each gas is the one written molecule, though some would condense or form dimers, as those of Al and Ga do strongly. Plane-wave PAW DFT on slabs in the DFT code, with no zero-point terms. A learned potential proposed the structures, r²SCAN+rVV10 converged them, and any other method is a single point on those. This sort missed our check against the temperatures at which chlorosilanes begin to exchange Cl for F on fluoride powders, which tests only an order. Over 14 cases, the path's highest point over the free reagent in r²SCAN+rVV10 put 16 of 22 like pairs (73%) in the measured order, where the mark was 75% and chance gives 50%. No other reagent or sort of surface was tested. Si(CH₃)₄, which doesn't react, lay above SiCl₄ on 5 of the 5 fluorides that have both values, where the mark was 5 of 6. No single step's measured barrier was found. RPBE has no dispersion term, so can put a state that dispersion binds, as it does a large adsorbed molecule, far too high. The methods' agreement is therefore also counted without it. A search with twice the effort and another seed led DFT to a highest saddle or a product over 0.1 eV lower in 8 of 28 repeated cases (by up to 1.19 eV), and to another sort of outcome in 3. On bare oxides alone, it found a lower one in 4 of 7. "], "members": [{"member": "C", "note": "F* + CCl₄ → Cl* + CFCl₃. C goes to a terminal F of the same Al atom. On its way CCl₃ is held as a cation, with a Bader charge of +0.9. It's on the prepared surface, which can rebuild to a lower form. Its own record lists a doubt.", "r²SCAN+rVV10": -0.06, "HSE06-D3(BJ)": 0.11, "rev-vdW-DF2": 0.14, "RPBE": 1.08, "ωB97M-V": 0.21}, {"member": "Ge", "note": "F* + GeCl₄ → Cl* + GeFCl₃. Ge goes to a terminal F of the same Al atom. In r²SCAN+rVV10 this path's own products lie 0.3 eV above the saddle. It's on the prepared surface, which can rebuild to a lower form. Its own record lists a doubt.", "r²SCAN+rVV10": -0.04, "HSE06-D3(BJ)": -0.03, "rev-vdW-DF2": 0.1, "RPBE": 0.99, "ωB97M-V": 0.01}, {"member": "Si", "note": "F* + SiCl₄ → Cl* + SiFCl₃. Si goes to a terminal F of the same Al atom. It's on the prepared surface, which can rebuild to a lower form. Its own record lists a doubt.", "r²SCAN+rVV10": 0.1, "HSE06-D3(BJ)": 0.08, "rev-vdW-DF2": 0.23, "RPBE": 1.15, "ωB97M-V": 0.11}, {"member": "Sn", "note": "F* + SnCl₄ → Cl* + SnFCl₃. Sn goes to a terminal F of the same Al atom. The Sn–F bond is already made at the path's start, and its forming may have a barrier. It's on the prepared surface, which can rebuild to a lower form. A path with no barrier was found."}, {"member": "Ti", "note": "F* + TiCl₄ → Cl* + TiFCl₃. Ti goes to a terminal F of the same Al atom. The Ti–F bond is already made at the path's start, and its forming may have a barrier. In r²SCAN+rVV10 this path's own products lie 0.8 eV above the saddle. It's on the prepared surface, which can rebuild to a lower form. Its own record lists a doubt.", "r²SCAN+rVV10": -0.79, "HSE06-D3(BJ)": -0.86, "rev-vdW-DF2": -0.56, "RPBE": 0.31, "ωB97M-V": -0.83}], "agreement": {"margin": 0.03, "all methods but RPBE": {"on_each_member's_sign": {"agree": 2, "disagree": 2}, "on_each_pair's_order": {"agree": 4, "disagree": 1, "too_close_to_tell": 1}}, "all methods": {"on_each_member's_sign": {"agree": 1, "disagree": 3}, "on_each_pair's_order": {"agree": 4, "disagree": 1, "too_close_to_tell": 1}}, "HSE06-D3(BJ) against r²SCAN+rVV10": {"on_each_member's_sign": {"agree": 2, "disagree": 1, "too_close_to_tell": 1}, "on_each_pair's_order": {"agree": 4, "disagree": 0, "too_close_to_tell": 2}, "mean_difference": 0.0225, "mean_absolute_difference_as_percent_of_the_mean_size": 27.3, "mean_absolute_difference_in_changes_between_members_as_percent_of_their_mean_size": 27.9}, "rev-vdW-DF2 against r²SCAN+rVV10": {"on_each_member's_sign": {"agree": 2, "disagree": 2}, "on_each_pair's_order": {"agree": 5, "disagree": 0, "too_close_to_tell": 1}, "mean_difference": 0.175, "mean_absolute_difference_as_percent_of_the_mean_size": 70.7, "mean_absolute_difference_in_changes_between_members_as_percent_of_their_mean_size": 13.4}, "ωB97M-V against r²SCAN+rVV10": {"on_each_member's_sign": {"agree": 2, "disagree": 1, "too_close_to_tell": 1}, "on_each_pair's_order": {"agree": 4, "disagree": 1, "too_close_to_tell": 1}, "mean_difference": 0.0725, "mean_absolute_difference_as_percent_of_the_mean_size": 37.4, "mean_absolute_difference_in_changes_between_members_as_percent_of_their_mean_size": 36.1}, "RPBE against r²SCAN+rVV10": {"on_each_member's_sign": {"agree": 1, "disagree": 3}, "on_each_pair's_order": {"agree": 5, "disagree": 0, "too_close_to_tell": 1}, "mean_difference": 1.08, "mean_absolute_difference_as_percent_of_the_mean_size": 436.4, "mean_absolute_difference_in_changes_between_members_as_percent_of_their_mean_size": 14.1}}}, {"quantity": "the adsorption energy, in eV", "methods_and_checks": ["A model of a step in thermal atomic layer etching. Materials and reagents are varied systematically, so this pair needn't be a known or workable etch. A star marks what is bound to the surface. Each gas is the one written molecule, though some would condense or form dimers, as those of Al and Ga do strongly. Plane-wave PAW DFT on slabs in the DFT code, with no zero-point terms. A learned potential proposed the structures, r²SCAN+rVV10 converged them, and any other method is a single point on those. This sort missed our check against the temperatures at which chlorosilanes begin to exchange Cl for F on fluoride powders, which tests only an order. Over 14 cases, the path's highest point over the free reagent in r²SCAN+rVV10 put 16 of 22 like pairs (73%) in the measured order, where the mark was 75% and chance gives 50%. No other reagent or sort of surface was tested. Si(CH₃)₄, which doesn't react, lay above SiCl₄ on 5 of the 5 fluorides that have both values, where the mark was 5 of 6. No single step's measured barrier was found. RPBE has no dispersion term, so can put a state that dispersion binds, as it does a large adsorbed molecule, far too high. The methods' agreement is therefore also counted without it. A search with twice the effort and another seed led DFT to a highest saddle or a product over 0.1 eV lower in 8 of 28 repeated cases (by up to 1.19 eV), and to another sort of outcome in 3. On bare oxides alone, it found a lower one in 4 of 7. "], "members": [{"member": "C", "note": "F* + CCl₄ → Cl* + CFCl₃. It's on the prepared surface, which can rebuild to a lower form. Its own record lists a doubt.", "r²SCAN+rVV10": -0.43, "HSE06-D3(BJ)": -0.4, "rev-vdW-DF2": -0.28, "RPBE": 0.41, "ωB97M-V": -0.42}, {"member": "Ge", "note": "F* + GeCl₄ → Cl* + GeFCl₃. It's on the prepared surface, which can rebuild to a lower form. Its own record lists a doubt.", "r²SCAN+rVV10": -0.46, "HSE06-D3(BJ)": -0.48, "rev-vdW-DF2": -0.3, "RPBE": 0.55, "ωB97M-V": -0.47}, {"member": "Si", "note": "F* + SiCl₄ → Cl* + SiFCl₃. It's on the prepared surface, which can rebuild to a lower form. Its own record lists a doubt.", "r²SCAN+rVV10": -0.39, "HSE06-D3(BJ)": -0.42, "rev-vdW-DF2": -0.24, "RPBE": 0.46, "ωB97M-V": -0.4}, {"member": "Sn", "note": "F* + SnCl₄ → Cl* + SnFCl₃. The gas is bound as an adduct, by its Sn to the surface's F. It's on the prepared surface, which can rebuild to a lower form. Its own record lists a doubt.", "r²SCAN+rVV10": -0.72, "HSE06-D3(BJ)": -0.72, "rev-vdW-DF2": -0.51, "RPBE": 0.33, "ωB97M-V": -0.68}, {"member": "Ti", "note": "F* + TiCl₄ → Cl* + TiFCl₃. The gas is bound as an adduct, by its Ti to the surface's F. A ligand has all but passed to the surface. It's on the prepared surface, which can rebuild to a lower form. Its own record lists a doubt.", "r²SCAN+rVV10": -0.86, "HSE06-D3(BJ)": -0.92, "rev-vdW-DF2": -0.63, "RPBE": 0.26, "ωB97M-V": -0.85}], "agreement": {"margin": 0.03, "all methods but RPBE": {"on_each_member's_sign": {"agree": 5, "disagree": 0}, "on_each_pair's_order": {"agree": 8, "disagree": 0, "too_close_to_tell": 2}}, "all methods": {"on_each_member's_sign": {"agree": 0, "disagree": 5}, "on_each_pair's_order": {"agree": 7, "disagree": 2, "too_close_to_tell": 1}}, "HSE06-D3(BJ) against r²SCAN+rVV10": {"on_each_member's_sign": {"agree": 5, "disagree": 0}, "on_each_pair's_order": {"agree": 8, "disagree": 0, "too_close_to_tell": 2}, "mean_difference": -0.016, "mean_absolute_difference_as_percent_of_the_mean_size": 4.9, "mean_absolute_difference_in_changes_between_members_as_percent_of_their_mean_size": 17.1}, "rev-vdW-DF2 against r²SCAN+rVV10": {"on_each_member's_sign": {"agree": 5, "disagree": 0}, "on_each_pair's_order": {"agree": 9, "disagree": 0, "too_close_to_tell": 1}, "mean_difference": 0.18, "mean_absolute_difference_as_percent_of_the_mean_size": 31.5, "mean_absolute_difference_in_changes_between_members_as_percent_of_their_mean_size": 17.9}, "ωB97M-V against r²SCAN+rVV10": {"on_each_member's_sign": {"agree": 5, "disagree": 0}, "on_each_pair's_order": {"agree": 8, "disagree": 0, "too_close_to_tell": 2}, "mean_difference": 0.008, "mean_absolute_difference_as_percent_of_the_mean_size": 2.8, "mean_absolute_difference_in_changes_between_members_as_percent_of_their_mean_size": 9.8}, "RPBE against r²SCAN+rVV10": {"on_each_member's_sign": {"agree": 0, "disagree": 5}, "on_each_pair's_order": {"agree": 8, "disagree": 1, "too_close_to_tell": 1}, "mean_difference": 0.974, "mean_absolute_difference_as_percent_of_the_mean_size": 170.3, "mean_absolute_difference_in_changes_between_members_as_percent_of_their_mean_size": 61.8}}}, {"quantity": "the reaction energy, in eV", "methods_and_checks": ["A model of a step in thermal atomic layer etching. Materials and reagents are varied systematically, so this pair needn't be a known or workable etch. A star marks what is bound to the surface. Each gas is the one written molecule, though some would condense or form dimers, as those of Al and Ga do strongly. Plane-wave PAW DFT on slabs in the DFT code, with no zero-point terms. A learned potential proposed the structures, r²SCAN+rVV10 converged them, and any other method is a single point on those. This sort missed our check against the temperatures at which chlorosilanes begin to exchange Cl for F on fluoride powders, which tests only an order. Over 14 cases, the path's highest point over the free reagent in r²SCAN+rVV10 put 16 of 22 like pairs (73%) in the measured order, where the mark was 75% and chance gives 50%. No other reagent or sort of surface was tested. Si(CH₃)₄, which doesn't react, lay above SiCl₄ on 5 of the 5 fluorides that have both values, where the mark was 5 of 6. No single step's measured barrier was found. RPBE has no dispersion term, so can put a state that dispersion binds, as it does a large adsorbed molecule, far too high. The methods' agreement is therefore also counted without it. A search with twice the effort and another seed led DFT to a highest saddle or a product over 0.1 eV lower in 8 of 28 repeated cases (by up to 1.19 eV), and to another sort of outcome in 3. On bare oxides alone, it found a lower one in 4 of 7. "], "members": [{"member": "C", "note": "F* + CCl₄ → Cl* + CFCl₃. It's on the prepared surface, which can rebuild to a lower form. Its own record lists a doubt.", "r²SCAN+rVV10": -0.06, "HSE06-D3(BJ)": -0.1, "rev-vdW-DF2": 0.04, "RPBE": 0.03, "ωB97M-V": -0.04}, {"member": "Ge", "note": "F* + GeCl₄ → Cl* + GeFCl₃. It's on the prepared surface, which can rebuild to a lower form. Its own record lists a doubt.", "r²SCAN+rVV10": 0.28, "HSE06-D3(BJ)": 0.26, "rev-vdW-DF2": 0.32, "RPBE": 0.35, "ωB97M-V": 0.27}, {"member": "Si", "note": "F* + SiCl₄ → Cl* + SiFCl₃. It's on the prepared surface, which can rebuild to a lower form. Its own record lists a doubt.", "r²SCAN+rVV10": -0.34, "HSE06-D3(BJ)": -0.35, "rev-vdW-DF2": -0.27, "RPBE": -0.21, "ωB97M-V": -0.35}, {"member": "Sn", "note": "F* + SnCl₄ → Cl* + SnFCl₃. It's on the prepared surface, which can rebuild to a lower form. Its own record lists a doubt.", "r²SCAN+rVV10": 0.52, "HSE06-D3(BJ)": 0.51, "rev-vdW-DF2": 0.54, "RPBE": 0.55, "ωB97M-V": 0.53}, {"member": "Ti", "note": "F* + TiCl₄ → Cl* + TiFCl₃. It's on the prepared surface, which can rebuild to a lower form. Its own record lists a doubt.", "r²SCAN+rVV10": -0.01, "HSE06-D3(BJ)": -0.06, "rev-vdW-DF2": 0.0, "RPBE": 0.01, "ωB97M-V": -0.07}], "agreement": {"margin": 0.03, "all methods but RPBE": {"on_each_member's_sign": {"agree": 3, "disagree": 1, "too_close_to_tell": 1}, "on_each_pair's_order": {"agree": 9, "disagree": 1}}, "all methods": {"on_each_member's_sign": {"agree": 3, "disagree": 1, "too_close_to_tell": 1}, "on_each_pair's_order": {"agree": 9, "disagree": 1}}, "HSE06-D3(BJ) against r²SCAN+rVV10": {"on_each_member's_sign": {"agree": 4, "disagree": 0, "too_close_to_tell": 1}, "on_each_pair's_order": {"agree": 10, "disagree": 0}, "mean_difference": -0.026, "mean_absolute_difference_as_percent_of_the_mean_size": 10.7, "mean_absolute_difference_in_changes_between_members_as_percent_of_their_mean_size": 5.3}, "rev-vdW-DF2 against r²SCAN+rVV10": {"on_each_member's_sign": {"agree": 3, "disagree": 1, "too_close_to_tell": 1}, "on_each_pair's_order": {"agree": 9, "disagree": 1}, "mean_difference": 0.048, "mean_absolute_difference_as_percent_of_the_mean_size": 19.8, "mean_absolute_difference_in_changes_between_members_as_percent_of_their_mean_size": 11.2}, "ωB97M-V against r²SCAN+rVV10": {"on_each_member's_sign": {"agree": 4, "disagree": 0, "too_close_to_tell": 1}, "on_each_pair's_order": {"agree": 9, "disagree": 0, "too_close_to_tell": 1}, "mean_difference": -0.01, "mean_absolute_difference_as_percent_of_the_mean_size": 9.1, "mean_absolute_difference_in_changes_between_members_as_percent_of_their_mean_size": 8.7}, "RPBE against r²SCAN+rVV10": {"on_each_member's_sign": {"agree": 3, "disagree": 0, "too_close_to_tell": 2}, "on_each_pair's_order": {"agree": 9, "disagree": 0, "too_close_to_tell": 1}, "mean_difference": 0.068, "mean_absolute_difference_as_percent_of_the_mean_size": 28.1, "mean_absolute_difference_in_changes_between_members_as_percent_of_their_mean_size": 13.6}}}]}